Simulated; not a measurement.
{"formula": "BaAg2MnV2O8", "space_group": "P-3", "property": "relaxed structure and formation energy", "method": {"name": "r²SCAN+U (U = 1.7 eV on Mn and 1 eV on V)", "program": "dft", "known_error": "On oxides and halides with a U in our tests, it missed measured formation enthalpies by 0.03 eV per atom and volumes by 1% on average."}, "notes": ["A learned potential took the relaxation's first steps, and DFT finished it. No distortion of lower symmetry was looked for, except any that an order of spins or orbitals brings, so the crystal may be unstable against one.", "The hull is built from a list of measured and predicted phases of these elements, in the same method. Most of those were relaxed by a learned potential and then loosely by DFT, which in a few left the potential's cell as it was.", "The energies of the metals with a U, and of O₂, F₂ and Cl₂, each have a shift that is fitted to measured formation enthalpies.", "A label such as O1 counts that element's sites, in the structure's order.", "Our list of phases has no other structure of this formula, so none was compared.", "In our tests on oxides, the gap in r²SCAN with a U missed measured ones by 0.5 eV on average, and was about as often too wide as too narrow.", "r²SCAN+U can choose the wrong magnetic order, or give one to a crystal that really has none."], "caution": "Some of these results are doubtful; see the notes after them.", "structure": {"cell": {"a": 5.556, "c": 7.291}, "sites": [["Ag", "2d", "1/3", "2/3", 0.318], ["Ba", "1a", 0, 0, 0], ["Mn", "1b", 0, 0, 0.5], ["V", "2d", "1/3", "2/3", 0.7547], ["O", "2d", "1/3", "2/3", 0.9846], ["O", "6g", 0.0865, 0.3365, 0.6822]], "relaxed_in": "r²SCAN+U (U = 1.7 eV on Mn and 1 eV on V)", "before_relaxation": {"source": "a measured one from the Crystallography Open Database", "space_group": "P-3", "cell": {"a": 5.569, "c": 7.271}, "sites": [["Ag", "2d", "1/3", "2/3", 0.3238], ["Ba", "1a", 0, 0, 0], ["Mn", "1b", 0, 0, 0.5], ["V", "2d", "1/3", "2/3", 0.7567], ["O", "2d", "1/3", "2/3", 0.9853], ["O", "6g", 0.0923, 0.3379, 0.6835]]}}, "values": {"formation_energy_eV_per_atom": -2.14, "energy_above_hull_meV_per_atom": 8, "band_gap_eV": 2.56, "gap_is_direct": true, "least_direct_gap_eV": 2.56, "density_g_per_cm3": 5.43, "volume_Å3_per_atom": 13.92, "magnetic_order": "ferromagnetic", "kind_of_order_is_decided_in_this_method": false, "net_moment_μB_per_formula_unit": 5.0, "dimensions_of_bonding": 3, "is_polar": false, "nearest_neighbours_Å": {"V–O": 1.68, "Mn–O": 2.14, "Ag–O": 2.32, "Ba–O": 2.86}, "neighbours": {"Ag": "4 O (3 at 2.32 and 1 at 2.43 Å) and 4 V (1 at 3.18 and 3 at 3.25 Å)", "Ba": "12 O (6 at 2.86 and 6 at 3.21 Å) [distorted BaO₁₂ cuboctahedron]", "Mn": "6 O at 2.14 Å [MnO₆ octahedron, angles 86 to 94°]", "V": "4 O (1 at 1.68 and 3 at 1.73 Å) and 4 Ag (1 at 3.18 and 3 at 3.25 Å) [VO₄ tetrahedron]", "O1": "1 V at 1.68 Å, 1 Ag at 2.43 Å (V–O–Ag 180°) and 3 Ba at 3.21 Å", "O2": "1 V at 1.73 Å, 1 Mn at 2.14 Å, 1 Ag at 2.32 Å and 1 Ba at 2.86 Å"}, "shortest_distances_of_other_pairs_Å": {"Ag–Mn": 3.47, "Ba–Mn": 3.65, "Ba–V": 3.67, "Mn–V": 3.71, "Ag–Ba": 3.96}, "lowest_mixture_of_other_formulas": [{"formula": "Ba2V2O7", "space_group": "P-1", "share_of_atoms": 0.393, "formation_energy_eV_per_atom": -2.956, "structure_is_from": "the Materials Project"}, {"formula": "AgVO3", "space_group": "Cm", "share_of_atoms": 0.238, "formation_energy_eV_per_atom": -1.739, "structure_is_from": "the Materials Project"}, {"formula": "AgMnO2", "space_group": "C2/m", "share_of_atoms": 0.191, "formation_energy_eV_per_atom": -1.402, "structure_is_from": "the Materials Project"}, {"formula": "Mn2V2O7", "space_group": "C2/m", "share_of_atoms": 0.131, "formation_energy_eV_per_atom": -2.33}, {"formula": "Ag", "share_of_atoms": 0.048}], "energy_above_that_mixture_meV_per_atom": 8}, "measured": ["Measured at an unlisted temperature: a = 5.569 Å and c = 7.271 Å (Zeitschrift für Naturforschung B 53, 291, 1998; COD 2002151). The relaxed volume is 0.2% smaller. In the measured cell, the relaxed fractional coordinates put every atom within 0.05 Å of its measured place.", "Measured: volume 13.95 Å³/atom (diffraction)."], "notes_on_the_results": {"notes": ["The formation energy is relative to fcc Ag, bcc Ba, Mn's fitted energy, V's fitted energy and O₂'s fitted energy.", "The relaxed crystal is itself among the listed phases, one from the Materials Project, and the Materials Project or the COD lists a sample in its space group.", "The magnetic order is undecided, since the lowest states are too close to rank with confidence.", "The gap depends on the order: in r²SCAN+U and on the same k-points, another state, with opposed spins and no net moment, has a gap that is 0.06 eV wider.", "Occupations of the d shells' natural orbitals, out of 1 for each spin, with U = 1.7 eV on Mn and 1 eV on V: Mn, majority 0.99 × 3, 0.96 × 2 and minority 0.09 × 2, 0.03 × 3; V, majority 0.38, 0.36 × 2, 0.31 × 2 and minority 0.35, 0.34 × 2, 0.28 × 2.", "The band gap is direct, at L. Both edges of the gap belong to the majority spin. The conduction bands are as low at Γ, to within 0.01 eV."]}, "run_times": {"relaxation_and_ground_state": ["r²SCAN+U single point, 2 runs (14 atoms, spin-polarised): 12 s (48 k-points) and 13 s (4×4×4 k-mesh, light settings) on 4 vCPUs (AMD EPYC).", "r²SCAN+U single point, 6 runs (spin-polarised): from 10 s (28 atoms, 32 k-points, light settings) to 52 s (56 atoms, 16 k-points, light settings) on 16 vCPUs, summing to 2.4 min.", "r²SCAN+U relaxation (14 atoms, 48 k-points, spin-polarised, 6 steps): 16 s on 16 vCPUs (AMD EPYC).", "r²SCAN+U single point with band energies, 2 runs (14 atoms, 192 k-points, spin-polarised): 10 s (bands at 12 k-points) and 16 s (bands at 52 k-points) on 16 vCPUs (AMD EPYC).", "Together these used 51 vCPU-minutes."]}}